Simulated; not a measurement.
{"formula": "Lu2Au2Sn", "space_group": "P4_2/mnm", "property": "relaxed structure and formation energy", "method": {"name": "r²SCAN", "program": "our DFT code", "known_error": "On alloys and other crystals with few anions or none in our tests, it missed measured formation enthalpies by 0.05 eV per atom and volumes by 1.5% on average. Its competing phases and elements may have used any of our builds. Put on one zero, their energies agreed within 0.13 meV per atom in nine of ten, but about one magnetic run in fifty ended in another state."}, "notes": ["A learned potential took the relaxation's first steps, and DFT finished it. No distortion of lower symmetry was looked for, except any that an order of spins or orbitals brings, so the crystal may be unstable against one.", "The values with spin–orbit coupling rest on a further run, with no atom moved. All the others leave it out. In our tests on six compounds, our DFT code and VASP differed by 0.01 eV per atom on average in the coupling's effect on the formation energy.", "The hull is built from a list of measured and predicted phases of these elements, in the same method. Most of those were relaxed by a learned potential and then loosely by DFT, which in a few left the potential's cell as it was.", "In our tests the cohesive energies of 22 transition metals missed by 0.4 eV per atom on average, and a compound carries its elements' errors in proportion.", "The states at the Fermi level are averaged over about 0.1 eV.", "A label such as Lu1 counts that element's sites, in the structure's order.", "The formation energy is relative to hcp Lu (ferromagnetic in r²SCAN, unlike the real metal; the moments lower that metal by about 25 meV per Lu atom), fcc Au and grey Sn.", "r²SCAN puts grey tin, the reference for Sn, about 0.1 eV per atom too far below white tin, the metal (against the real difference in Mehl et al., arXiv:2010.07168). So a metal's formation energy can be about 0.1 eV too high for each Sn atom, as our fit to measured intermetallics also finds, with a wide scatter. That changes its energy above the hull only where elemental Sn is a competing phase."], "caution": "Some of these results are doubtful; see the notes after them.", "values": {"formation_energy_eV_per_atom": -0.866, "energy_above_hull_meV_per_atom": 38, "cohesive_energy_eV_per_atom": 4.62, "band_gap_eV": 0.0, "states_at_fermi_level_per_eV_per_atom": 0.26, "unenhanced_sommerfeld_coefficient_mJ_per_K2_per_mol_of_atoms": 0.61, "density_g_per_cm3": 13.01, "volume_Å3_per_atom": 22.03, "magnetic_order": "none", "formation_energy_with_spin_orbit_eV_per_atom": -0.893, "band_gap_with_spin_orbit_eV": 0.0, "states_at_fermi_level_with_spin_orbit_per_eV_per_atom": 0.26, "dimensions_of_bonding": 3, "is_polar": false, "nearest_neighbours_Å": {"Au–Au": 2.83, "Lu–Au": 2.87, "Au–Sn": 3.06}, "neighbours": {"Lu1": "6 Au (2 at 2.87 and 4 at 3.02 Å), 1 Lu at 3.38 Å and 4 Sn at 3.46 Å", "Lu2": "6 Au (2 at 2.91 and 4 at 2.94 Å) and 4 Sn at 3.37 Å", "Au": "2 Au at 2.83 and 3.19 Å, 6 Lu at 2.87 to 3.02 Å and 2 Sn at 3.06 Å", "Sn": "4 Au at 3.06 Å, 8 Lu (4 at 3.37 and 4 at 3.46 Å) and 2 Sn at 3.66 Å"}, "lowest_mixture_of_other_formulas": [{"formula": "LuAuSn", "space_group": "F-43m", "share_of_atoms": 0.6, "formation_energy_eV_per_atom": -0.884, "structure_is_from": "the Materials Project"}, {"formula": "LuAu", "space_group": "Cmcm", "share_of_atoms": 0.4, "formation_energy_eV_per_atom": -0.934, "structure_is_by_analogy": true}], "energy_above_that_mixture_meV_per_atom": 38}, "structure": {"cell": {"a": 7.76, "c": 7.316}, "sites": [["Lu", "4f", 0.1538, 0.1538, 0], ["Lu", "4g", 0.3154, 0.6846, 0], ["Au", "8j", 0.3712, 0.3712, 0.2182], ["Sn", "4d", 0, 0.5, 0.25]], "relaxed_in": "r²SCAN", "before_relaxation": {"source": "a calculated one from the Open Quantum Materials Database", "space_group": "P4_2/mnm", "cell": {"a": 7.81, "c": 7.337}, "sites": [["Lu", "4f", 0.1548, 0.1548, 0], ["Lu", "4g", 0.3173, 0.6827, 0], ["Au", "8j", 0.371, 0.371, 0.2216], ["Sn", "4d", 0, 0.5, 0.25]]}}, "notes_on_the_results": {"notes": ["The LuAu in the mixture lies 17 meV per atom below a measured form, which is in space group Pm-3m (COD 1510226).", "Learned potentials relaxed some other structures of this formula and put them higher, and DFT didn't calculate them, so one may still be lower. The nearest is in space group P4/mbm, and is estimated to lie about 10 meV per atom higher.", "The relaxed crystal is itself among the listed phases, one built by analogy.", "No lower state came from starting with parallel spins.", "Its electrons could fill whole bands, but these overlap the next by at least 1.09 eV."]}, "run_times": {"relaxation_and_ground_state": ["Our DFT code, r²SCAN single point, 2 runs (20 atoms): 36 s (5×5×5 k-mesh, light settings) and 50 s (36 k-points, spin-polarised) on 4 vCPUs (Intel Xeon).", "Our DFT code, r²SCAN single point, 3 runs (20 atoms): from 28 s (5×5×5 k-mesh, spin-polarised, light settings) to 33 s (200 k-points) on 16 vCPUs (Intel Xeon), summing to 89 s.", "Our DFT code, r²SCAN relaxation, 2 runs (20 atoms): 35 s (5×5×5 k-mesh, 5 steps) and 39 s (200 k-points, 4 steps) on 16 vCPUs (Intel Xeon).", "Our DFT code, r²SCAN single point with band energies (20 atoms, 96 k-points, bands at 78 k-points): 36 s on 16 vCPUs (Intel Xeon).", "Our DFT code, r²SCAN single point with density of states (20 atoms, 54 k-points, 432-point k-mesh for the density of states): 30 s on 16 vCPUs (Intel Xeon).", "Our DFT code, r²SCAN+SOC single point with density of states (20 atoms, 54 k-points, 432-point k-mesh for the density of states): 2.1 min on 16 vCPUs (Intel Xeon).", "Together these used 1.7 vCPU-hours."]}}